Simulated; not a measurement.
{"formula": "Ba2Zn3Al4Si", "space_group": "P-4m2", "property": "optical response and colour of a metal", "method": {"name": "r²SCAN", "program": "dft", "known_error": "In our tests on 21 metals, its reflectance near 633 nm missed the measured one by 4 percentage points in the median, but by 19 to 28 in copper, TiN and AuAl₂, and in an earlier test by 38 in VN."}, "notes": ["The spectrum is that of independent particles, without local fields or spin–orbit coupling. The free electrons' damping isn't calculated, but taken as 0.1 eV. The transitions between bands are smeared by 0.1 eV, and their lifetimes, which would smooth peaks and dips, are left out.", "A reflectance is a flat surface's at normal incidence, and the colour is that of its mirror reflection in daylight. They and ε are means over polarisations. The film is free-standing and has that mean ε, and the sunlight is AM1.5G. The sphere is far smaller than the wavelength, and a value for a range is a mean over photon energy.", "The lowest plasmon is taken as the first energy at which ε₁ rises through zero with an ε₂ under 2, or under 5 if that zero is sharp. The strongest peak of energy loss can lie far higher. Over 8 eV ε₁ often grazes zero, so the plasmon can be many eV wide, and another zero could have counted. Its energy hasn't been tested against measurement."], "structure": {"cell": {"a": 4.457, "c": 11.121}, "sites": [["Ba", "2g", 0, 0.5, 0.2437], ["Zn", "1a", 0, 0, 0], ["Zn", "2g", 0, 0.5, 0.6314], ["Al", "1c", 0.5, 0.5, 0.5], ["Al", "1d", 0, 0, 0.5], ["Al", "2g", 0, 0.5, 0.8753], ["Si", "1b", 0.5, 0.5, 0]], "relaxed_in": "r²SCAN", "starting_structure": "a calculated one from the Alexandria database"}, "values": {"unscreened_plasma_energy_of_free_electrons_eV": 3.7, "least_unscreened_plasma_energy_over_polarisations_eV": 2.47, "polarisation_of_plasmon_and_onset": "across c", "lowest_plasmon_eV": 11.71, "interband_onset_eV": null, "reflectance_percent": {"450 nm": 58, "550 nm": 55, "633 nm": 56, "650 nm": 55}, "permittivity_at_633_nm": {"ε1": 0.29, "ε2": 24}, "interband_ε2": {"0.5 eV": 79, "0.75 eV": 49, "1 eV": 28, "1.25 eV": 18, "1.5 eV": 18, "2 eV": 23, "3 eV": 16, "5 eV": 5.6}, "colour_CIELAB": {"L*": 79, "a*": 1, "b*": -2, "C*": 2}, "sunlight_absorbed_by_an_opaque_piece_percent": 40, "daylight_through_a_10_nm_film_percent": 20, "width_of_hyperbolic_range_eV": 0.0, "absorption_of_a_small_sphere_in_water_um2_per_um3": {"400 to 700 nm": 13, "700 to 1350 nm": 6.1}, "mean_interband_ε2_from_800_to_2500_nm": 35}, "ground_state": {"method": "r²SCAN", "program": "dft", "energy_above_hull_meV_per_atom": 46, "magnetic_order": "none"}, "notes_on_the_results": {"notes": ["The free electrons' plasma energy is 3.70 eV (4.2 across c and 2.5 along c). The plasmon is given for light polarised across c, where the crystal conducts best. That polarisation's ε₁ first rises through zero at 1.42 eV, but with an ε₂ of 17 that is too damped to count as a plasmon. The lowest zero that is sharp, or has little loss, is the plasmon at 11.71 eV.", "Up to 8 eV, the mean ε₂ of the transitions between bands has a local peak of 24 at 1.8 eV. For light polarised across c, the ε₂ of the transitions between bands is already over 1 at 0.3 eV, the lowest energy that is looked at, so no onset is given. A clear window, in which it stays under 1 just above the plasmon, is looked for only where the plasmon lies under 5 eV.", "At 633 nm, by axis, ε is −0.69 + 27i across c and 2.2 + 17i along c. Depending on the polarisation, it reflects 59% across c and 49% along c, a contrast of 10 points.", "Between 0.5 and 5 eV, a small sphere of it in water absorbs with its most prominent peak at 1.40 eV, where its cross-section for each volume is 8.4 μm² per μm³ and ε is −1.1 + 17i for the polarisation that absorbs most. By 5 eV that cross-section has risen further, to 94. The sphere's plasmon needs ε₁ near −3.5 and a small ε₂.", "From 1.93 eV to 2.79 eV, ε₁ is negative for one polarisation and positive for another, and that is the widest of several such stretches. But to count as hyperbolic it has to be larger in size than ε₂ in both, and no such range is 0.05 eV wide. Within that stretch it comes nearest at 2.12 eV, where ε is −3.6 + 24i across c and 2.9 + 17i along c."]}, "run_times": {"this_property": ["r²SCAN single point with independent-particle optics (10 atoms, 256 k-points, 128-point k-mesh for the optics, 110 bands, k·p interpolation between the k-points): 98 s on 4 vCPUs (AMD EPYC)."]}}